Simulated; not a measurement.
{"formula": "NaBi5Nb4O18", "space_group": "Cm", "property": "Bader charges", "method": {"name": "r²SCAN, with Bader's analysis of the density", "program": "our DFT code", "known_error": "In our tests on over 100 crystals, our DFT code's and VASP's mean charges of an element differed by 0.01 e in the median, and by about 0.3 e at most, in perchlorates, where our DFT code's match a calculation with all the electrons."}, "notes": ["Sites are numbered by element in the order of the structure's list, and are given only where an element's atoms differ by 0.05 e or more.", "A Bader charge is not an oxidation state: in a salt it's usually smaller, and in an alloy it also counts how the atoms share the space.", "Our own script averages the atoms' charges, and gives any maximum of the density on a bond between two like atoms of a non-metal or metalloid to those atoms.", "The values leave out spin–orbit coupling.", "The remaining notes are on the crystal's structure and ground state.", "With spin–orbit coupling a gap in r²SCAN is usually too narrow, so it needn't be nearer the real one than the gap without."], "structure": {"cell": {"a": 5.486, "b": 25.037, "c": 5.541, "beta": 90.85}, "sites": [["Na", "2a", 0.0022, 0, -0.0028], ["Bi", "2a", 0.4919, 0, 0.5184], ["Bi", "4b", 0.0441, 0.3008, 0.5439], ["Bi", "4b", 0.4896, 0.3004, 0.0438], ["Nb", "4b", 0.007, 0.416, 0.9744], ["Nb", "4b", 0.0087, 0.0829, 0.4698], ["O", "2a", 0.0952, 0, 0.4261], ["O", "2a", 0.4467, 0, 0.914], ["O", "4b", 0.0881, 0.3439, 0.9362], ["O", "4b", 0.2261, 0.0892, 0.1533], ["O", "4b", 0.2341, 0.4342, 0.2264], ["O", "4b", 0.2507, 0.2507, 0.2584], ["O", "4b", 0.2834, 0.2498, 0.7593], ["O", "4b", 0.3056, 0.4353, 0.7251], ["O", "4b", 0.3229, 0.0846, 0.6423], ["O", "4b", 0.4482, 0.3438, 0.4496]], "relaxed_in": "r²SCAN", "starting_structure": "a calculated one from the Materials Project"}, "values": {"mean_charges_e": {"Na": 0.89, "Bi": 1.99, "Nb": 2.85, "O": -1.24}, "charges_of_unlike_sites_e": {"O1": -1.32, "O2": -1.31, "O3": -1.21, "O4": -1.21, "O5": -1.24, "O6": -1.24, "O7": -1.23, "O8": -1.23, "O9": -1.26, "O10": -1.2}, "mean_basin_volumes_Å3": {"Na": 8.0, "Bi": 18.5, "Nb": 9.2, "O": 13.5}}, "ground_state": {"method": "r²SCAN", "program": "our DFT code", "energy_above_hull_meV_per_atom": 0, "magnetic_order": "none"}, "notes_on_the_results": {"notes": ["The remaining notes are on the crystal's structure and ground state.", "Without spin–orbit coupling, a wide gap in r²SCAN of an oxide of Bi is typically within about 10% of the measured edge of absorption."]}, "run_times": {"this_property": ["Our DFT code, r²SCAN single point with Bader charges (28 atoms, 100 k-points): 18 s on 16 vCPUs (AMD EPYC)."]}}